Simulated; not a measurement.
{"formula": "KSbS2", "space_group": "C2/c", "property": "infrared spectrum", "method": {"name": "r²SCAN+rVV10, from the harmonic vibrations at Γ and the Born charges, with the response to a field in r²SCAN", "program": "dft", "known_error": "In our tests of r²SCAN on 200 measured infrared and Raman lines of 41 crystals, half of the frequencies were within 1.6% and nine in ten within 7%, soft ones worst, but no intensity was compared with a measurement."}, "notes": ["By symmetry, the optical modes are 5Ag + 7Bg, seen in Raman spectra alone; and 4Au + 5Bu, seen in infrared spectra alone.", "Only a few kinds of bond are examined in naming a mode's motion, so it may also stretch others.", "The lines are at their harmonic, transverse frequencies. Stability away from Γ wasn't calculated. Intensities are areas, averaged over directions and for a mole of the formula as it's written. A relative one has the largest as 100, and is null where symmetry forbids the line. Brackets give the direction of the field that is absorbed. Only the main shares of the kinetic energy are given.", "The values leave out spin–orbit coupling.", "The remaining notes are on the crystal's structure and ground state.", "The gap in r²SCAN+rVV10 is typically 20 to 30% too narrow, by our tests."], "structure": {"cell": {"a": 8.845, "b": 8.908, "c": 6.871, "beta": 122.15}, "sites": [["K", "4e", 0, 0.14, 0.25], ["Sb", "4e", 0, 0.5962, 0.25], ["S", "8f", 0.2037, 0.425, 0.2235]], "relaxed_in": "r²SCAN+rVV10", "starting_structure": "a calculated one from the Materials Project"}, "values": {"infrared_active_lines": 9, "strongest_line_cm-1": 136, "its_intensity_km_per_mol": 808, "total_intensity_km_per_mol": 1428, "highest_polar_longitudinal_frequency_cm-1": 346, "lines": [{"frequency_cm-1": 52, "symmetry": "Bg", "relative_intensity": null, "raman_active": true, "kinetic_energy": "Sb 90%"}, {"frequency_cm-1": 57, "symmetry": "Bu (⊥ b)", "relative_intensity": 4, "raman_active": false, "kinetic_energy": "K 41%, S 32%, Sb 26%"}, {"frequency_cm-1": 62, "symmetry": "Bg", "relative_intensity": null, "raman_active": true, "kinetic_energy": "K 56%, S 44%"}, {"frequency_cm-1": 76, "symmetry": "Ag", "relative_intensity": null, "raman_active": true, "kinetic_energy": "K 45%, S 33%, Sb 22%"}, {"frequency_cm-1": 110, "symmetry": "Au (∥ b)", "relative_intensity": 3, "raman_active": false, "kinetic_energy": "K 67%, Sb 22%"}, {"frequency_cm-1": 112, "symmetry": "Ag", "relative_intensity": null, "raman_active": true, "kinetic_energy": "Sb 61%, K 26%"}, {"frequency_cm-1": 113, "symmetry": "Bg", "relative_intensity": null, "raman_active": true, "kinetic_energy": "Sb 58%, K 31%"}, {"frequency_cm-1": 113, "symmetry": "Bu (⊥ b)", "relative_intensity": 12, "raman_active": false, "kinetic_energy": "K 58%, Sb 29%"}, {"frequency_cm-1": 118, "symmetry": "Bg", "relative_intensity": null, "raman_active": true, "kinetic_energy": "K 62%, Sb 25%"}, {"frequency_cm-1": 136, "symmetry": "Bu (⊥ b)", "relative_intensity": 100, "raman_active": false, "kinetic_energy": "S 66%, K 25%", "motion": "stretches Sb–S"}, {"frequency_cm-1": 178, "symmetry": "Bg", "relative_intensity": null, "raman_active": true, "kinetic_energy": "S 56%, K 40%"}, {"frequency_cm-1": 182, "symmetry": "Bu (⊥ b)", "relative_intensity": 6, "raman_active": false, "kinetic_energy": "S 58%, K 41%"}, {"frequency_cm-1": 194, "symmetry": "Ag", "relative_intensity": null, "raman_active": true, "kinetic_energy": "S 73%, K 25%"}, {"frequency_cm-1": 210, "symmetry": "Au (∥ b)", "relative_intensity": 2, "raman_active": false, "kinetic_energy": "S 90%"}, {"frequency_cm-1": 215, "symmetry": "Bg", "relative_intensity": null, "raman_active": true, "kinetic_energy": "S 87%", "motion": "stretches Sb–S"}, {"frequency_cm-1": 219, "symmetry": "Au (∥ b)", "relative_intensity": 4, "raman_active": false, "kinetic_energy": "S 89%"}, {"frequency_cm-1": 228, "symmetry": "Ag", "relative_intensity": null, "raman_active": true, "kinetic_energy": "S 95%", "motion": "stretches Sb–S"}, {"frequency_cm-1": 295, "symmetry": "Bu (⊥ b)", "relative_intensity": 36, "raman_active": false, "kinetic_energy": "S 74%, Sb 26%", "motion": "stretches Sb–S"}, {"frequency_cm-1": 298, "symmetry": "Bg", "relative_intensity": null, "raman_active": true, "kinetic_energy": "S 80%, Sb 19%", "motion": "stretches Sb–S"}, {"frequency_cm-1": 327, "symmetry": "Ag", "relative_intensity": null, "raman_active": true, "kinetic_energy": "S 86%", "motion": "stretches Sb–S"}, {"frequency_cm-1": 331, "symmetry": "Au (∥ b)", "relative_intensity": 10, "raman_active": false, "kinetic_energy": "S 81%, Sb 19%", "motion": "stretches Sb–S"}]}, "ground_state": {"method": "r²SCAN+rVV10", "program": "dft", "energy_above_hull_meV_per_atom": 0, "magnetic_order": "none"}, "notes_on_the_results": {"notes": ["The Born charges, as means over directions and each element's atoms, are 1.23 for K, 2.86 for Sb and −2.04 for S. A line's dipole needn't follow from the mean Born charges, since their principal values run from 1.22 to 5.52 for Sb and from −3.53 to −0.76 for S."]}, "run_times": {"this_property": ["r²SCAN+rVV10 finite-difference Γ-point phonons with their ground state (8 atoms, 75 k-points): 37 s on 16 vCPUs (AMD EPYC).", "r²SCAN DFPT permittivity and Born charges with their ground state (8 atoms, 75 k-points, further k-points of its own for the field's response): 20 s on 16 vCPUs (AMD EPYC).", "Together these used 15 vCPU-minutes."]}}